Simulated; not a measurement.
{"formula": "Zr3N4", "space_group": "I-43d", "property": "point defect", "of": {"defect": "interstitial Li"}, "method": {"name": "HSE06 supercell at one k-point, with the atoms held where r²SCAN left them after a search in PBEsol, and corrected for its size", "program": "VASP 6.6.1, with our DFT code for the band gap and the permittivities, and pydefect 0.10.1 for the correction", "known_error": "This sort of defect wasn't checked systematically, but donors' levels deeper than 0.1 eV were 0.3 eV from measured ones on average, and anion vacancies' 0.5 eV."}, "notes": ["Charges from +1 to −1 were calculated, in a supercell of 56 atoms whose images lie 9.6 Å apart. There, at one mean-value k-point, away from Γ, VASP relaxed seven defect structures with PBEsol, and then, with r²SCAN, the best at each charge that the defect held. A relaxation stops, often at its first step in the second functional, once it is predicted to gain under 4 meV more in the first or 8 meV in the second, and that gain is counted. One that runs out of steps may have up to 50 meV left. The size correction (after Kumagai and Oba) uses a static permittivity of 44.", "Only the nearest neighbours are listed, so longer bonds may be left out.", "A shallow level's depth isn't the hybrid's own, since the model takes its mass and permittivity from the study in r²SCAN.", "The remaining notes are on the crystal's structure and ground state.", "The measured crystal that matches it was made under high pressure, and may be only metastable at normal pressure.", "A real form can lie above another if it is made at high pressure or temperature. DFT can also misrank two forms, as r²SCAN puts rutile above anatase, and hcp Co above bcc."], "caution": "Some of these results are doubtful; see the notes after them.", "values": {"host_band_gap_eV": 1.56, "stable_charges": [1, 0], "transition_levels": [{"charges": "+1/0", "above_valence_band_eV": 1.56, "below_conduction_band_eV": 0.0, "kind": "shallow donor"}]}, "structure": {"cell": {"a": 6.776}, "sites": [["Zr", "12a", 0.375, 0, 0.25], ["N", "16c", 0.0647, 0.0647, 0.0647]], "relaxed_in": "r²SCAN", "starting_structure": "a measured one from the Crystallography Open Database"}, "ground_state": {"method": "r²SCAN", "program": "our DFT code", "energy_above_hull_meV_per_atom": 61, "magnetic_order": "none"}, "notes_on_the_results": {"notes": ["VASP then ran HSE06 on two of the defect's structures and on the perfect cell, with the atoms held. Those are the states that were stable in r²SCAN or might become so, and the hybrid hasn't tested any other charge. The valence-band top is the perfect cell's highest level, moved by r²SCAN's step from its k-point to the true top, and the gap of 1.6 eV is HSE06's by our DFT code.", "As the Fermi level rises through the gap, the defect's charge goes from +1 to 0. (+1/0) is shallow: no deeper state of its electron was found, and a hydrogen-like model with a calculated band mass of 0.43 free-electron masses binds it by under 0.01 eV. No negative state was found to be stable in the gap.", "Counting from the valence-band top, the study from r²SCAN's energies, in the same gap, has (+1/0) shallow, under 0.01 eV from the conduction-band bottom by a hydrogen-like model.", "At a charge of +1, it has 4 N at 1.84 Å.", "In HSE06 some of the charge is in a band at a charge of 0, so that state is left out.", "These further numbers aren't settled. A state at a charge of 0 isn't counted, since some of the charge is in a band. If it is counted, then by HSE06's own states, at +1 and 0, (+1/0) lies 0.51 eV inside the conduction band. The energy of so spread an electron depends on the cell. At its one k-point, the perfect crystal's lowest empty level lies 0.81 eV above the conduction-band bottom, and the electron gains up to 0.21 eV by exchange with itself.", "The remaining notes are on the crystal's structure and ground state.", "The crystal lies 61 meV per atom above another structure of this formula, one from the Materials Project in space group Pnma.", "At its size, the gap in r²SCAN is typically 20 to 40% too narrow, by our tests, and can be under half the real one."]}, "run_times": {"this_property": ["Our DFT code, r²SCAN single point (14 atoms, 4×4×4 k-mesh): 8 s on 4 vCPUs (AMD EPYC).", "Our DFT code, HSE06 single point with band energies (14 atoms, 5×5×5 k-mesh, bands at 1 k-point): 42 s on 16 vCPUs (AMD EPYC).", "Our DFT code, r²SCAN single point with band energies (14 atoms, 5×5×5 k-mesh, bands at 4 k-points): 7 s on 4 vCPUs (AMD EPYC).", "Our DFT code, r²SCAN DFPT Γ-point phonons, permittivity and Born charges with their ground state (14 atoms, 6×6×6 k-mesh, further k-points of its own for the field's response): 42 s on 16 vCPUs (AMD EPYC).", "pydefect, finite-size charge corrections, 8 runs: 2 to 4 s each on 4 vCPUs, summing to 20 s.", "Its runs, timed or not, include those on the perfect crystal, and the semilocal search for the defect's structures."]}}